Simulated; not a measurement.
{"formula": "Cu2MgSiS4", "space_group": "I-42m", "property": "point defect", "of": {"defect": "Mg on Si's site"}, "method": {"name": "r²SCAN supercell at one k-point, searched from several starting structures in PBEsol, corrected for its size, and set against HSE06's band edges", "program": "VASP 6.6.1, with our DFT code for the band edges and the permittivity, and pydefect 0.10.1 for the correction"}, "notes": ["Each charge's spin was chosen at a k-point that splits degenerate levels, and in PBEsol unless another came close there, so a higher one may be the true one. Only the nearest neighbours are listed, so longer bonds may be left out. HSE06 often makes so wide a gap too narrow, by a few tenths of an eV or, in the widest, by over 2 eV, so levels may lie further from one edge or both than is given, and one just inside the true gap may be missed. The edges' error also passes into the formation energies of charged states, and of those with a shallow or localised carrier.", "The remaining notes are on the crystal's structure and ground state.", "r²SCAN puts Cu's and Ag's filled d levels too high, so such a compound's gap is typically 0.6 to 1.1 eV too narrow, and can close."], "caution": "Some of these results are doubtful; see the notes after them.", "values": {"host_band_gap_eV": 2.98, "stable_charges": [0, -1, -2], "further_charges_may_be_stable": true, "transition_levels": [{"charges": "0/-1", "above_valence_band_eV": null, "below_conduction_band_eV": null}, {"charges": "-1/-2", "above_valence_band_eV": null, "below_conduction_band_eV": null}], "formation_energy_with_fermi_level_at_valence_band_top_eV": {"0": null, "-1": null, "-2": 4.21}, "formation_energy_with_fermi_level_in_mid_gap_eV": 1.24, "growth_for_these_energies": {"favours_the_defect": "most", "chemical_potentials_from_elements_at_0_K_eV": {"Mg": -2.5, "Si": -0.88}, "in_equilibrium_with": ["elemental Cu", "solid Cu₃SiS₄ from Alexandria", "solid Mg₂SiS₄ from the Materials Project", "solid MgS from the Materials Project"]}, "opposite_growth": {"chemical_potentials_from_elements_at_0_K_eV": {"Mg": -2.5, "Si": -0.8}, "in_equilibrium_with": ["elemental Cu", "solid Cu₃SiS₄ from Alexandria", "solid Mg₂SiS₄ from the Materials Project", "solid Cu₅Si₂S₇ (structure by analogy)"], "adds_to_formation_energy_eV": 0.08}, "unpaired_electrons": {"0": 2, "-1": 1, "-2": 0}}, "structure": {"cell": {"a": 5.391, "c": 10.228}, "sites": [["Cu", "4d", 0, 0.5, 0.25], ["Mg", "2a", 0, 0, 0], ["Si", "2b", 0, 0, 0.5], ["S", "8i", 0.2249, 0.2249, 0.3742]], "relaxed_in": "r²SCAN", "starting_structure": "a calculated one from the Open Quantum Materials Database"}, "ground_state": {"method": "r²SCAN", "program": "our DFT code", "energy_above_hull_meV_per_atom": 3, "magnetic_order": "none"}, "notes_on_the_results": {"notes": ["Charges from +2 to −2 were calculated, in a supercell of 48 atoms whose images lie 9.9 Å apart. There, at one mean-value k-point, away from Γ, VASP relaxed 18 defect structures with PBEsol, and then, with r²SCAN, the best at each charge that the defect held. A relaxation stops, often at its first step in the second functional, once it is predicted to gain under 4 meV more in the first or 8 meV in the second, and that gain is counted. One that runs out of steps may have up to 50 meV left. The size correction (after Kumagai and Oba) uses a static permittivity of 8.2.", "Aligned by the mean electrostatic potential, HSE06's valence-band top lies 0.78 eV below r²SCAN's, and its conduction-band bottom 0.07 eV above r²SCAN's, whose gap is 2.13 eV with the supercell's settings. Unless it is said below, a deep level stays put while those edges move, so its depth changes by that edge's shift.", "At a charge of 0 and −1 the hole has a wide orbital made of the band's own states, so that hole's energy is counted from the valence-band top, and moves with it from r²SCAN to HSE06. It isn't clear whether one of its orbitals shifts with a band edge from r²SCAN to HSE06, which leaves its donor level, its acceptor level and its level (−1/−2) unsettled.", "At a charge of −2, it has 4 S at 2.37 Å, where Si had 4 S at 2.14 Å. At a charge of −1, with one unpaired electron, it has 4 S at 2.37 Å, where Si had 4 S at 2.14 Å. At a charge of 0, with two unpaired electrons, it has 4 S at 2.38 Å, where Si had 4 S at 2.14 Å.", "These energies put the crystal 3 meV per atom above its competing phases of other formulas, which is within the functional's error, so it is taken as level with them, which narrows the chemical potentials' range or fixes them.", "At a charge of −1 the defect can capture an electron from the conduction-band bottom, which frees 2.27 eV. Its luminescence isn't settled, since its level (−1/−2) turns on whether one of its orbitals moves with a band edge, which is in doubt, so these numbers are only for information. The atoms then move, by 0.5 amu^½ Å in mass-weighted distance, and give 0.09 eV to phonons, so the emission peaks at 2.18 eV. Of that relaxation, 0.08 eV is the correction for the cell's size, mostly for the ions' polarisation beyond it. The motion and its forces are only those within the cell. They relax too little within the cell for the phonons' energy to be told from noise, but by a classical estimate the band is 0.16 eV wide at half its height at 300 K. As it came, that energy is 39 meV, for a Huang–Rhys factor of 2.3, which is only for information. The two states' parabolas cross 13.4 eV up, which is the classical barrier to capture without light. Any error in HSE06's gap passes into these energies.", "These further numbers aren't settled. At a charge of −1 the search for a trapped hole found one that is bound by 0.39 eV, but only 15% of it lies on its leading atom. The distortion that traps the hole costs 0.92 eV, so that its light would peak at 1.67 eV.", "These numbers aren't settled, and are only for information. With the Fermi level at the valence-band top, the formation energy came out at 3.35 eV at a charge of 0 and 3.50 eV at −1. Counted from the valence-band top, the runs put the level (0/−1) at 0.16 eV and the level (−1/−2) at 0.71 eV.", "With the Fermi level at the valence-band top, the formation energy is 4.27 eV at a charge of +2 and 3.63 eV at +1. By these runs those charges are never stable, and in a larger cell the defect may not keep them.", "With the Fermi level less than 0.87 eV below the conduction-band bottom its energy is below zero, so it would form until it had pushed the Fermi level back."], "on_the_method": {"known_error": "This sort of defect wasn't checked systematically, but donors' levels deeper than 0.1 eV were 0.4 eV from measured ones on average, and anion vacancies' 0.6 eV; formation energies were 0.5 eV off for Schottky and Frenkel pairs, nearly all in halides, and a like calculation of neutral oxygen vacancies was 0.8 eV off."}}, "run_times": {"this_property": ["Our DFT code, r²SCAN single point (8 atoms, 75 k-points): 7 s on 4 vCPUs (Intel Xeon).", "Our DFT code, HSE06 single point with band energies (8 atoms, 75 k-points, bands at 4 k-points): 22 s on 16 vCPUs (Intel Xeon).", "Our DFT code, r²SCAN single point with band energies (8 atoms, 147 k-points, bands at 4 k-points): 7 s on 4 vCPUs (Intel Xeon).", "Our DFT code, r²SCAN DFPT Γ-point phonons, permittivity and Born charges with their ground state (8 atoms, 5×5×5 k-mesh, further k-points of its own for the field's response): 21 s on 16 vCPUs (AMD EPYC).", "pydefect, finite-size charge corrections, 25 runs: 2 to 3 s each on 4 vCPUs (AMD EPYC), summing to 62 s.", "Its runs, timed or not, include those on the perfect crystal, and any on an element, but not those behind its hull of competing phases."]}}